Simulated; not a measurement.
{"formula": "MnFeSn", "space_group": "Cmcm", "property": "relaxed structure and formation energy", "method": {"name": "r²SCAN", "program": "dft", "known_error": "On magnetic metals in our tests, it missed measured formation enthalpies by 0.08 eV per atom and volumes by 2% on average. Its competing phases and elements may have used one too. Put on one zero, their energies agreed within 0.13 meV per atom in nine of ten, but about one magnetic run in fifty ended in another state."}, "notes": ["A learned potential took the relaxation's first steps, and DFT finished it. No distortion of lower symmetry was looked for, except any that an order of spins or orbitals brings, so the crystal may be unstable against one.", "The values with spin–orbit coupling rest on a further run, with no atom moved and the spins started along c. All the others leave it out.", "The hull is built from a list of measured and predicted phases of these elements, in the same method. Most of those were relaxed by a learned potential and then loosely by DFT, which in a few left the potential's cell as it was.", "In our tests the cohesive energies of 22 transition metals missed by 0.4 eV per atom on average, and a compound carries its elements' errors in proportion.", "The states at the Fermi level are averaged over about 0.1 eV.", "Our list of phases has no other structure of this formula, so none was compared.", "r²SCAN puts the magnetic metals Cr, Fe and Co too low in energy beside many of their compounds, so one that has been made can seem unstable, most of all where that element is among its competing phases. In our tests, the formation energies of CoSb, Co₂P, Zr₂Co, HfCo₂, FeGe, FeSi and Cr₃Si lay about 0.1 to 0.2 eV per atom above measured ones, but those of Pt's alloys with Cr or Fe (CrPt₃, FePt, FePt₃ and Fe₃Pt) lay about as far below. r²SCAN puts grey tin, the reference for Sn, about 0.1 eV per atom too far below white tin, the metal (against the real difference in Mehl et al., arXiv:2010.07168). So a metal's formation energy can be about 0.1 eV too high for each Sn atom, as our fit to measured intermetallics also finds, with a wide scatter. That changes its energy above the hull only where elemental Sn is a competing phase.", "r²SCAN can give a metal moments that are too large, or that the real one lacks, and can choose the wrong order.", "r²SCAN's large moments on Mn made several metals' volumes over 5% too large in our tests."], "values": {"formation_energy_eV_per_atom": 0.096, "energy_above_hull_meV_per_atom": 130, "cohesive_energy_eV_per_atom": 3.62, "band_gap_eV": 0.0, "states_at_fermi_level_per_eV_per_atom": 0.45, "unenhanced_sommerfeld_coefficient_mJ_per_K2_per_mol_of_atoms": 1.07, "density_g_per_cm3": 7.95, "volume_Å3_per_atom": 15.97, "magnetic_order": "antiferromagnetic", "kind_of_order_is_decided_in_this_method": true, "net_moment_μB_per_formula_unit": 0.0, "formation_energy_with_spin_orbit_eV_per_atom": 0.097, "band_gap_with_spin_orbit_eV": 0.0, "states_at_fermi_level_with_spin_orbit_per_eV_per_atom": 0.46, "dimensions_of_bonding": 3, "is_polar": false, "nearest_neighbours_Å": {"Fe–Sn": 2.57, "Mn–Fe": 2.74}, "neighbours": {"Mn": "6 Fe (4 at 2.74 and 2 at 3.33 Å), 2 Mn at 2.77 Å and 6 Sn (2 at 2.90 and 4 at 2.96 Å)", "Fe": "5 Sn (1 at 2.57, 2 at 2.60 and 2 at 2.81 Å) and 6 Mn (4 at 2.74 and 2 at 3.33 Å)", "Sn": "5 Fe (1 at 2.57, 2 at 2.60 and 2 at 2.81 Å) and 6 Mn (2 at 2.90 and 4 at 2.96 Å)"}, "shortest_distances_of_other_pairs_Å": {"Fe–Fe": 3.47, "Sn–Sn": 3.64}, "lowest_mixture_of_other_formulas": [{"formula": "Mn3Sn2", "space_group": "Pnma", "share_of_atoms": 0.556, "formation_energy_eV_per_atom": -0.062, "structure_is_from": "the Materials Project"}, {"formula": "Fe", "share_of_atoms": 0.333}, {"formula": "Sn", "share_of_atoms": 0.111}], "energy_above_that_mixture_meV_per_atom": 130}, "structure": {"cell": {"a": 4.245, "b": 8.14, "c": 5.547}, "sites": [["Mn", "4a", 0, 0, 0], ["Fe", "4c", 0, 0.3715, 0.25], ["Sn", "4c", 0, 0.6866, 0.25]], "relaxed_in": "r²SCAN", "before_relaxation": {"source": "a guess, made by putting other elements into a known structure and scaling its cell", "space_group": "P6_3/mmc", "cell": {"a": 4.35, "c": 5.344}, "sites": [["Mn", "2a", 0, 0, 0], ["Fe", "2c", "1/3", "2/3", 0.25], ["Sn", "2d", "1/3", "2/3", 0.75]]}}, "notes_on_the_results": {"notes": ["The crystal's relaxation began in space group P6_3/mmc with 6 atoms in the primitive cell, and didn't keep that symmetry.", "The formation energy is relative to antiferromagnetic δ-Mn (lower in r²SCAN than its usual form), ferromagnetic bcc Fe and grey Sn."]}, "run_times": {"relaxation_and_ground_state": ["The learned potential PET-OMat, first guess at the structure, which DFT may not use (6 atoms): 13 s on 4 vCPUs (AMD EPYC).", "r²SCAN single point, 9 runs (spin-polarised): from 10 s (6 atoms, 135 k-points) to 27 s (12 atoms, 256 k-points, light settings) on 4 vCPUs (AMD EPYC), summing to 2.2 min.", "r²SCAN single point, 9 runs (12 atoms, spin-polarised): from 7 s (224 k-points, light settings) to 24 s (480 k-points) on 16 vCPUs (AMD EPYC), summing to 2.1 min.", "r²SCAN relaxation, 7 runs (spin-polarised): from 9 s (6 atoms, 567 k-points, 6 steps) to 46 s (12 atoms, 324 k-points, 8 steps) on 16 vCPUs (AMD EPYC), summing to 3.0 min.", "r²SCAN single point with band energies (12 atoms, 480 k-points, bands at 212 k-points, spin-polarised): 41 s on 16 vCPUs (AMD EPYC).", "r²SCAN single point with density of states (12 atoms, 108 k-points, 864-point k-mesh for the density of states, spin-polarised): 17 s on 16 vCPUs (AMD EPYC).", "r²SCAN+SOC single point with density of states (12 atoms, 108 k-points, 864-point k-mesh for the density of states): 4.4 min on 16 vCPUs (AMD EPYC).", "Together these used 2.9 vCPU-hours."]}}